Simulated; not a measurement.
{"formula": "Th3Ga2", "space_group": "P4/mbm", "property": "orbital make-up of the electronic states", "method": {"name": "r²SCAN, with Löwdin's projections of the states", "program": "our DFT code", "known_error": "In our tests on 61 crystals, our DFT code and VASP agreed within 0.05 eV on a centre and 1 point on a share nine times in ten, but another choice of orbitals often changes a share by 10 to 60% of itself, and typically moves a centre by 0.1 eV, or by 0.3 for an early metal's d and 0.7 for a metal's p."}, "notes": ["Our DFT code projects the states on free atoms' orbitals, made orthogonal by Löwdin's method, and our own script averages over energy, so counts and shares are approximate.", "A shell's centre is the mean energy of the middle 80% of its filled states, over all its element's atoms, and its marks are the means around their 10% and 90% points. Its count includes its share of the bonds, so a formally empty shell has one too.", "Energies are from the Fermi level, and states are counted down to −12 eV, or −17 for Th 6d, Ga 4s and Ga 4p. A shell may have gaps between its marks, so its centre is a mean and needn't be a level. Weight in a distant band can pull a mark far out, and the centre too.", "Densities of states are of both spins, and are converged to about 5%, except beside narrow peaks and in dips. Those at the Fermi level are averaged over about 0.1 eV, so beside a steep edge they take in its tail.", "The rest of the states lies in shells that aren't named, such as most elements' outer s, or in no orbital, as between the atoms. Most metals' empty p shells aren't projected on, so their neighbours' counts and shares take in part of that weight.", "The d shell of Th is wide enough to take in part of the neighbours' states, so its weight in the filled states and at the Fermi level can be too high.", "The f shell of Th is empty in the free atom, so its count is mixed in from other states, and its weight in the filled states and at the Fermi level depends much on the projection.", "These states are calculated without spin–orbit coupling, which would split Th 5f and Th 6d."], "caution": "The crystal's structure or ground state is in some doubt; see the notes after the results.", "structure": {"cell": {"a": 7.97, "c": 4.284}, "sites": [["Th", "2a", 0, 0, 0], ["Th", "4h", 0.1773, 0.6773, 0.5], ["Ga", "4g", 0.3836, 0.8836, 0]], "relaxed_in": "r²SCAN", "starting_structure": "a measured one from the Crystallography Open Database"}, "values": {"filled_shells": {"Th 6d": {"electrons_per_atom": 2.9, "centre_eV": -1.45, "lower_mark_eV": -4.7, "upper_mark_eV": -0.2}, "Th 5f": {"electrons_per_atom": 0.4, "centre_eV": -0.94, "lower_mark_eV": -3.2, "upper_mark_eV": -0.1}, "Ga 4s": {"electrons_per_atom": 1.1, "centre_eV": -6.07, "lower_mark_eV": -7.3, "upper_mark_eV": -3.6}, "Ga 4p": {"electrons_per_atom": 2.1, "centre_eV": -1.63, "lower_mark_eV": -4.2, "upper_mark_eV": -0.4}}, "states_at_the_fermi_level_per_eV_per_atom": 1.01, "mean_states_per_eV_per_atom_in_ranges_from_the_fermi_level": {"−1.5 to 0 eV": 1.17, "−0.3 to 0 eV": 1.08, "0 to 0.3 eV": 1.07, "0 to 1.5 eV": 1.06}, "shares_at_the_fermi_level_percent": {"Th 6d": 64, "Th 5f": 15, "Ga 4p": 14, "Ga 4s": 1, "the rest": 6}, "states_at_the_fermi_level_per_eV_per_atom_of_its_element": {"Th 6d": 1.08, "Th 5f": 0.25, "Ga 4s": 0.023, "Ga 4p": 0.35}}, "ground_state": {"method": "r²SCAN", "program": "our DFT code", "energy_above_hull_meV_per_atom": 29, "magnetic_order": "ferromagnetic", "kind_of_order_is_decided_in_this_method": false}, "notes_on_the_results": {"notes": ["Within 1.5 eV of the Fermi level the density of states, per eV and atom and averaged over about 0.1 eV, is highest (1.90) at the upper end of that range. Within 1.5 eV of the Fermi level it is lowest (0.69) at +0.65 eV.", "The remaining notes are on the crystal's structure and ground state.", "Learned potentials relaxed some other structures of this formula and put them higher, and DFT didn't calculate them, so one may still be lower.", "The magnetic order is undecided, since the lowest states are too close to rank with confidence. DFT often gives a metal weak moments that the real one lacks, so this one's may not be real."]}, "run_times": {"this_property": ["Our DFT code, r²SCAN single point with density of states (10 atoms, 200 k-points, 1,215-point k-mesh for the density of states, spin-polarised): 55 s on 16 vCPUs (AMD EPYC)."]}}